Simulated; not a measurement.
{"formula": "CrTiWO6", "space_group": "P4_2nm", "property": "infrared spectrum", "method": {"name": "r²SCAN+U (U = 1 eV on Cr, 1.4 eV on Ti and 3 eV on W), from the harmonic vibrations at Γ and the Born charges, with those charges from Berry phases, and with the electronic permittivity in HSE06", "program": "dft", "known_error": "In our tests of r²SCAN on 200 measured infrared and Raman lines of 41 crystals, half of the frequencies were within 1.6% and nine in ten within 7%, soft ones worst, but no intensity was compared with a measurement; none of those tests was on a magnet."}, "notes": ["In our tests HSE06's electronic permittivity was 5% below the measured one in MnO, and 7 to 25% below PBEsol+U's in four oxides.", "By symmetry, the optical modes are 3B1 + 9B2, seen in Raman spectra alone; 8A1 + 14E, seen in both Raman and infrared spectra; and 3A2, seen in neither.", "Only a few kinds of bond are examined in naming a mode's motion, so it may also stretch others.", "The lines are at their harmonic, transverse frequencies. Stability away from Γ wasn't calculated. Intensities are areas, averaged over directions and for a mole of the formula as it's written. A relative one has the largest as 100, and is null where symmetry forbids the line. Brackets give the direction of the field that is absorbed. Only the main shares of the kinetic energy are given.", "The values leave out spin–orbit coupling.", "The remaining notes are on the crystal's structure and ground state.", "The gap in r²SCAN+U may be too narrow, but a U on Mo or W can also open a gap in a crystal that is really a metal.", "The magnetic orders were compared without spin–orbit coupling, which is strong on W, and can change which is lowest.", "r²SCAN+U can choose the wrong magnetic order, or give one to a crystal that really has none."], "caution": "Some of these results are doubtful; see the notes after them.", "values": {"infrared_active_lines": 22, "strongest_line_cm-1": 284, "its_intensity_km_per_mol": 2381, "total_intensity_km_per_mol": 15115, "highest_polar_longitudinal_frequency_cm-1": 801, "lines": [{"frequency_cm-1": 80, "symmetry": "E (⊥ c)", "relative_intensity": 4, "raman_active": true, "kinetic_energy": "W 70%, Ti 29%"}, {"frequency_cm-1": 151, "symmetry": "B2", "relative_intensity": null, "raman_active": true, "kinetic_energy": "W 76%"}, {"frequency_cm-1": 156, "symmetry": "B1", "relative_intensity": null, "raman_active": true, "kinetic_energy": "O 100%"}, {"frequency_cm-1": 166, "symmetry": "E (⊥ c)", "relative_intensity": 3, "raman_active": true, "kinetic_energy": "Cr 38%, Ti 30%, O 18%"}, {"frequency_cm-1": 230, "symmetry": "A2", "relative_intensity": null, "raman_active": false, "kinetic_energy": "O 100%"}, {"frequency_cm-1": 232, "symmetry": "E (⊥ c)", "relative_intensity": 68, "raman_active": true, "kinetic_energy": "W 42%, O 42%, Cr 16%"}, {"frequency_cm-1": 256, "symmetry": "E (⊥ c)", "relative_intensity": 97, "raman_active": true, "kinetic_energy": "Ti 47%, O 46%"}, {"frequency_cm-1": 265, "symmetry": "A2", "relative_intensity": null, "raman_active": false, "kinetic_energy": "O 100%"}, {"frequency_cm-1": 284, "symmetry": "B2", "relative_intensity": null, "raman_active": true, "kinetic_energy": "Ti 48%, O 21%, Cr 18%"}, {"frequency_cm-1": 284, "symmetry": "A1 (∥ c)", "relative_intensity": 100, "raman_active": true, "kinetic_energy": "O 48%, W 29%, Cr 15%"}, {"frequency_cm-1": 293, "symmetry": "E (⊥ c)", "relative_intensity": 25, "raman_active": true, "kinetic_energy": "O 68%, Ti 26%"}, {"frequency_cm-1": 302, "symmetry": "A1 (∥ c)", "relative_intensity": 34, "raman_active": true, "kinetic_energy": "Ti 70%, W 21%"}, {"frequency_cm-1": 317, "symmetry": "E (⊥ c)", "relative_intensity": 7, "raman_active": true, "kinetic_energy": "O 74%, Cr 18%"}, {"frequency_cm-1": 323, "symmetry": "B2", "relative_intensity": null, "raman_active": true, "kinetic_energy": "Cr 53%, O 25%, Ti 21%"}, {"frequency_cm-1": 339, "symmetry": "E (⊥ c)", "relative_intensity": 0, "raman_active": true, "kinetic_energy": "O 38%, Cr 34%, Ti 22%"}, {"frequency_cm-1": 365, "symmetry": "B1", "relative_intensity": null, "raman_active": true, "kinetic_energy": "O 100%"}, {"frequency_cm-1": 370, "symmetry": "E (⊥ c)", "relative_intensity": 23, "raman_active": true, "kinetic_energy": "Cr 54%, O 24%, Ti 17%"}, {"frequency_cm-1": 390, "symmetry": "B1", "relative_intensity": null, "raman_active": true, "kinetic_energy": "O 100%"}, {"frequency_cm-1": 401, "symmetry": "A1 (∥ c)", "relative_intensity": 53, "raman_active": true, "kinetic_energy": "Cr 67%, O 29%"}, {"frequency_cm-1": 414, "symmetry": "E (⊥ c)", "relative_intensity": 8, "raman_active": true, "kinetic_energy": "O 91%"}, {"frequency_cm-1": 428, "symmetry": "A2", "relative_intensity": null, "raman_active": false, "kinetic_energy": "O 100%"}, {"frequency_cm-1": 462, "symmetry": "E (⊥ c)", "relative_intensity": 0, "raman_active": true, "kinetic_energy": "O 97%"}, {"frequency_cm-1": 477, "symmetry": "E (⊥ c)", "relative_intensity": 43, "raman_active": true, "kinetic_energy": "O 93%"}, {"frequency_cm-1": 481, "symmetry": "B2", "relative_intensity": null, "raman_active": true, "kinetic_energy": "O 88%"}, {"frequency_cm-1": 523, "symmetry": "A1 (∥ c)", "relative_intensity": 3, "raman_active": true, "kinetic_energy": "O 97%"}, {"frequency_cm-1": 530, "symmetry": "A1 (∥ c)", "relative_intensity": 17, "raman_active": true, "kinetic_energy": "O 99%"}, {"frequency_cm-1": 531, "symmetry": "E (⊥ c)", "relative_intensity": 85, "raman_active": true, "kinetic_energy": "O 96%", "motion": "stretches W–O"}, {"frequency_cm-1": 541, "symmetry": "B2", "relative_intensity": null, "raman_active": true, "kinetic_energy": "O 96%", "motion": "stretches Ti–O"}, {"frequency_cm-1": 562, "symmetry": "E (⊥ c)", "relative_intensity": 55, "raman_active": true, "kinetic_energy": "O 93%", "motion": "stretches W–O and Ti–O"}, {"frequency_cm-1": 608, "symmetry": "E (⊥ c)", "relative_intensity": 8, "raman_active": true, "kinetic_energy": "O 95%", "motion": "stretches W–O"}, {"frequency_cm-1": 620, "symmetry": "B2", "relative_intensity": null, "raman_active": true, "kinetic_energy": "O 97%", "motion": "stretches W–O"}, {"frequency_cm-1": 638, "symmetry": "A1 (∥ c)", "relative_intensity": 1, "raman_active": true, "kinetic_energy": "O 99%", "motion": "stretches W–O"}, {"frequency_cm-1": 680, "symmetry": "B2", "relative_intensity": null, "raman_active": true, "kinetic_energy": "O 88%", "motion": "stretches W–O"}, {"frequency_cm-1": 712, "symmetry": "A1 (∥ c)", "relative_intensity": 0, "raman_active": true, "kinetic_energy": "O 97%"}, {"frequency_cm-1": 715, "symmetry": "B2", "relative_intensity": null, "raman_active": true, "kinetic_energy": "O 79%, Ti 16%", "motion": "stretches Ti–O"}, {"frequency_cm-1": 791, "symmetry": "A1 (∥ c)", "relative_intensity": 0, "raman_active": true, "kinetic_energy": "O 100%", "motion": "stretches W–O"}, {"frequency_cm-1": 822, "symmetry": "B2", "relative_intensity": null, "raman_active": true, "kinetic_energy": "O 100%", "motion": "stretches W–O"}]}, "structure": {"cell": {"a": 4.573, "c": 9.117}, "sites": [["Cr", "2a", 0, 0, 0], ["Ti", "2a", 0, 0, 0.3384], ["W", "2a", 0, 0, 0.6665], ["O", "4c", 0.196, 0.196, 0.4956], ["O", "4c", 0.1961, 0.1961, 0.833], ["O", "4c", 0.2016, 0.2016, 0.167]], "relaxed_in": "r²SCAN+U (U = 1 eV on Cr, 1.4 eV on Ti and 3 eV on W)", "starting_structure": "a calculated one from the Alexandria database"}, "ground_state": {"method": "r²SCAN+U", "program": "dft", "energy_above_hull_meV_per_atom": 6, "magnetic_order": "ferromagnetic"}, "notes_on_the_results": {"notes": ["The second strongest line, at 256 cm⁻¹, is 97% as strong as the strongest, so a small error could make them change places.", "The Born charges, as means over directions and each element's atoms, are 3.60 for Cr, 6.46 for Ti, 6.89 for W and −2.83 for O. A line's dipole needn't follow from the mean Born charges, since their principal values run from 4.83 to 8.71 for W and from −5.23 to −1.16 for O."]}, "run_times": {"this_property": ["r²SCAN+U finite-difference Γ-point phonons with their ground state (18 atoms, 128 k-points, spin-polarised): 4.6 min on 16 vCPUs (AMD EPYC).", "r²SCAN+U single point with Berry-phase polarisation, 22 runs (18 atoms, 256 k-points, spin-polarised): 17 to 73 s each on 16 vCPUs (AMD EPYC), summing to 14 min.", "HSE06 single point (18 atoms, 75 k-points, spin-polarised): 2.4 min on 16 vCPUs (AMD EPYC).", "HSE06 DFPT permittivity and Born charges with their ground state (18 atoms, 75 k-points, further k-points of its own for the field's response, spin-polarised): 5.4 min on 32 vCPUs (AMD EPYC).", "Together these used 8.4 vCPU-hours."]}}